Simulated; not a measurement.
{"formula": "CaRhAl4", "space_group": "Pmma", "property": "plasma frequency and Fermi velocity", "method": {"name": "r²SCAN", "program": "The DFT code and BoltzTraP2 26.3.1", "known_error": "In our tests on 28 metals, its plasma frequencies missed the measured ones by 13% in the median and were mostly too high, most of all in the magnets Fe and FeSn, at 1.7 and 2.6 times the measured."}, "notes": ["BoltzTraP2 interpolated the bands from 430 irreducible k-points. The sums over the Fermi surface are at 300 K, without spin–orbit coupling. The plasma frequency is Drude's, unscreened. All electrons are taken to have one mean free path λ, which isn't calculated. Correlations that make electrons heavier are left out."], "values": {"plasma_frequency_eV": 3.86, "rms_fermi_velocity_1e5_m_per_s": 6.34, "resistivity_times_mean_free_path_1e-16_ohm_m2": 22.6, "lowest_plasma_frequency_eV": 3.28, "highest_plasma_frequency_eV": 4.74, "resistivity_times_mean_free_path_along_best_axis_1e-16_ohm_m2": 15.9, "resistivity_times_mean_free_path_along_worst_axis_1e-16_ohm_m2": 29.6}, "structure": {"cell": {"a": 7.893, "b": 4.044, "c": 6.925}, "sites": [["Ca", "2e", 0.25, 0, 0.3877], ["Rh", "2e", 0.25, 0, 0.8122], ["Al", "2a", 0, 0, 0], ["Al", "2f", 0.25, 0.5, 0.0493], ["Al", "4j", 0.0638, 0.5, 0.7015]], "relaxed_in": "r²SCAN", "starting_structure": "a calculated one from the Open Quantum Materials Database"}, "ground_state": {"method": "r²SCAN", "program": "dft", "energy_above_hull_meV_per_atom": 26, "magnetic_order": "none"}, "notes_on_the_results": {"notes": ["The plasma frequency is 4.74 eV along b, 3.39 along a and 3.28 along c, with a root mean square of 3.86. On their own k-mesh, these sums have 0.26 states per eV and atom at the Fermi level.", "The resistivity times λ is 15.9 × 10⁻¹⁶ Ω m² along b, 27.6 along a and 29.6 along c, with a harmonic mean of 22.6."]}, "run_times": {"this_property": ["r²SCAN single point with band energies, 5 runs (12 atoms, 224 k-points): from 8 s (bands at 164 k-points) to 14 s (bands at 320 k-points) on 16 vCPUs (AMD EPYC), summing to 57 s.", "BoltzTraP2, band interpolation and Boltzmann transport, 3 runs (12 atoms): from 6 s (6 bands, 69 irreducible k-points) to 10 s (5 bands, 164 irreducible k-points) on 4 vCPUs (Intel Xeon), summing to 24 s.", "Together these used 17 vCPU-minutes."]}}